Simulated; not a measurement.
{"formula": "CdS", "space_group": "F-43m", "property": "the bulk modulus, at the volume where the RPA's energy is least", "method": {"name": "the RPA on the bulk modulus, starting from the crystal as relaxed in r²SCAN", "program": "VASP 6.6.1; our DFT code", "by_quantity": ["bulk modulus: RPA"], "in_general": "Exact exchange plus correlation in the random-phase approximation (RPA), on r²SCAN's orbitals, at five volumes, without vibrations. The ground state's own method gives the curve's shape. Against measurements listed by Goldzak et al. (2022) and Levämäki et al. (2014), it missed on average by 2% for seven simple insulators, 4% for ten nonmagnetic transition metals and 7% for five soft metals. r²SCAN missed by 3, 8 and 6%. VASP gives the exchange and correlation energies, or our DFT code for a soft metal, and in a check the other repeats them. Our own scripts choose the cells, combine and extrapolate the runs, and fit the curve.", "caveats": ["The error is judged from the energies' scatter and their changes with the settings, and from the error of the volume, on which a modulus depends steeply. It leaves out the RPA's own error."]}, "notes": ["VASP calculated the energy by the RPA, with exact exchange, on r²SCAN's orbitals, at 20.79, 22.97, 25.39, 28.06 and 31.01 Å³ per atom.", "The error is judged from the energies' scatter and their changes with the settings, and from the error of the volume, on which a modulus depends steeply. It leaves out the RPA's own error. The calculations went as far as 125 k-points."], "structure": {"cell": {"a": 5.878}, "sites": [["Cd", "4a", 0, 0, 0], ["S", "4c", 0.25, 0.25, 0.25]], "relaxed_in": "r²SCAN", "starting_structure": "a measured one from the Crystallography Open Database"}, "values": {"bulk_modulus_by_the_RPA_in_GPa": 65}, "notes_on_the_results": {"notes": ["Bulk modulus by the RPA: 65 ± 5 GPa, at zero pressure and without vibrations. That is at 24.99 Å³ per atom, where its energy is least.", "From the same cells r²SCAN gives 60 GPa, at its own 25.39 Å³ per atom, and 65 at the RPA's volume. The two methods' own moduli differ by no more than the error, so this doesn't settle which is the larger.", "At those volumes the RPA's energy lies 198, 42, 0, 60 and 199 meV per atom above the lowest of them, and r²SCAN's figures are 226, 52, 0, 44 and 163.", "r²SCAN's curve is scaled and tilted to fit the RPA's energies, which scatter about it by 3.2 meV per atom. The symmetry is kept, so nothing here tests whether the crystal is stable."], "on_the_method": {"uncertainty_of_the_calculation": {"bulk modulus": "4.1 GPa"}}}, "run_times": {"this_calculation": ["Our DFT code, r²SCAN relaxation in a fixed cell, 5 runs (2 atoms, 9×9×9 k-mesh, 1 step): 4 to 5 s each on 4 vCPUs, summing to 24 s."]}}